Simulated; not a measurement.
{"formula": "W2O3(PO4)2", "space_group": "P2_1/m", "property": "band gap under pressure", "method": {"name": "r²SCAN, from cells of slightly less and more volume with the shape and atoms relaxed, at 0 K", "program": "dft", "known_error": "In our tests of r²SCAN on nine mostly stiff crystals without moments, the gap's dE/d ln V was on average 1.0 eV from the measured one and its dE/dP 7 meV per GPa, though a soft crystal's error per GPa can be many times that."}, "notes": ["The slopes leave out spin–orbit coupling, which can change them.", "The remaining notes are on the crystal's structure and ground state.", "The gap in r²SCAN is typically 20 to 30% too narrow, by our tests."], "caution": "Some of these results are doubtful; see the notes after them.", "values": {"gap_slope_with_pressure_meV_per_GPa": 13.7, "gap_slope_with_log_volume_eV": -0.7, "least_direct_gap_slope_with_log_volume_eV": -0.81, "hydrostatic_bulk_modulus_GPa": 51.3}, "structure": {"cell": {"a": 7.845, "b": 12.541, "c": 7.853, "beta": 92.47}, "sites": [["W", "2e", 0.3601, 0.25, 0.6989], ["W", "2e", 0.6353, 0.25, 0.3086], ["W", "4f", 0.1535, 0.0032, 0.1905], ["P", "2e", 0.0729, 0.25, 0.3464], ["P", "2e", 0.7503, 0.25, 0.8952], ["P", "4f", 0.2513, 0.0044, 0.6154], ["O", "2a", 0, 0, 0], ["O", "2e", 0.2069, 0.25, 0.8434], ["O", "2e", 0.2082, 0.25, 0.4938], ["O", "2e", 0.4496, 0.25, 0.1901], ["O", "2e", 0.5551, 0.25, 0.852], ["O", "2e", 0.5603, 0.25, 0.5176], ["O", "2e", 0.7782, 0.25, 0.0857], ["O", "2e", 0.8964, 0.25, 0.4127], ["O", "4f", 0.0742, 0.0267, 0.6691], ["O", "4f", 0.1044, 0.1514, 0.2346], ["O", "4f", 0.1692, 0.6523, 0.1869], ["O", "4f", 0.2617, 0.5043, 0.42], ["O", "4f", 0.3312, 0.5952, 0.6976], ["O", "4f", 0.3332, 0.0252, 0.0855], ["O", "4f", 0.3729, 0.0977, 0.6686]], "relaxed_in": "r²SCAN", "starting_structure": "a calculated one from the Materials Project"}, "ground_state": {"method": "r²SCAN", "program": "dft", "energy_above_hull_meV_per_atom": 5, "band_gap_eV": 2.77, "band_gap_with_spin_orbit_eV": 2.75, "magnetic_order": "none"}, "notes_on_the_results": {"notes": ["With 2% less and more volume (steps of 0.02 in ln V), and the shape and atoms relaxed, the pressure changes by +1.08 and −0.97 GPa, which is a bulk modulus of 51.3 GPa. Each 1% of volume changes a by 0.50%, b by 0.08% and c by 0.44%, and the angles too.", "The r²SCAN gap changes by +11 meV when squeezed and by −17 meV when stretched, so dE/d ln V is −0.70 eV and dE/dP is 13.7 meV per GPa.", "The least direct gap changes by +14 meV when squeezed and by −19 meV when stretched, so its dE/d ln V is −0.81 eV and its dE/dP is 15.9 meV per GPa.", "A slope of under 1 eV in the volume is within the method's error, so even its sign is unsure.", "The remaining notes are on the crystal's structure and ground state.", "The crystal's relaxation began in space group P2_1 with 60 atoms in the primitive cell, and ended within 0.03 Å of the higher symmetry of space group P2_1/m.", "The crystal lies 5 meV per atom above another structure of this formula, one from the Materials Project in space group Pnma."]}, "run_times": {"this_property": ["r²SCAN relaxation in a fixed cell, 7 runs (60 atoms, 60 k-points): from 59 s (1 step) to 3.8 min (7 steps) on 16 vCPUs, summing to 18 min.", "r²SCAN single point with band energies, 3 runs (60 atoms, bands at 41 k-points): from 30 s (16 k-points) to 44 s (12 k-points) on 16 vCPUs (AMD EPYC), summing to 1.8 min.", "Together these used 5.2 vCPU-hours."]}}